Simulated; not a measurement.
{"formula": "CuCr2S4", "space_group": "Fd-3m", "property": "orbital make-up of the electronic states", "method": {"name": "r²SCAN, with Löwdin's projections of the states", "program": "our DFT code", "known_error": "In our tests on 61 crystals, our DFT code and VASP agreed within 0.05 eV on a centre and 1 point on a share nine times in ten, but another choice of orbitals often changes a share by 10 to 60% of itself, and typically moves a centre by 0.1 eV, or by 0.3 for an early metal's d and 0.7 for a metal's p."}, "notes": ["Our DFT code projects the states on free atoms' orbitals, made orthogonal by Löwdin's method, and our own script averages over energy, so counts and shares are approximate.", "A shell's centre is the mean energy of the middle 80% of its filled states, over all its element's atoms, and its marks are the means around their 10% and 90% points. Its count includes its share of the bonds, so a formally empty shell has one too.", "Energies are from the Fermi level, and states are counted down to −12 eV, or −17 for Cr 3d and S 3p. A shell may have gaps between its marks, so its centre is a mean and needn't be a level. Weight in a distant band can pull a mark far out, and the centre too.", "Densities of states are of both spins, and are converged to about 5%, except beside narrow peaks and in dips. Those at the Fermi level are averaged over about 0.1 eV, so beside a steep edge they take in its tail.", "The rest of the states lies in shells that aren't named, such as most elements' outer s, or in no orbital, as between the atoms. Most metals' empty p shells aren't projected on, so their neighbours' counts and shares take in part of that weight.", "The remaining notes are on the crystal's structure and ground state.", "Without a U, r²SCAN can turn an insulating sulfide or selenide with moments into a metal, as r²SCAN did GaV₄S₈ in our tests, though most such metals had no gap in HSE06 either.", "r²SCAN can give a metal moments that are too large, or that the real one lacks, and can choose the wrong order."], "structure": {"origin_choice": 2, "cell": {"a": 9.836}, "sites": [["Cu", "8a", 0.125, 0.125, 0.125], ["Cr", "16d", 0.5, 0.5, 0.5], ["S", "32e", 0.2573, 0.2573, 0.2573]], "relaxed_in": "r²SCAN", "starting_structure": "a measured one from the Crystallography Open Database"}, "values": {"filled_shells": {"Cu 3d": {"electrons_per_atom": 9.6, "centre_eV": -2.31, "lower_mark_eV": -4.1, "upper_mark_eV": -0.9}, "Cr 3d": {"electrons_per_atom": 4.7, "centre_eV": -2.28, "lower_mark_eV": -5.7, "upper_mark_eV": -0.7}, "S 3p": {"electrons_per_atom": 4.7, "centre_eV": -3.37, "lower_mark_eV": -5.4, "upper_mark_eV": -1.0}}, "states_at_the_fermi_level_per_eV_per_atom": 0.28, "mean_states_per_eV_per_atom_in_ranges_from_the_fermi_level": {"−1.5 to 0 eV": 0.9, "−0.3 to 0 eV": 0.39, "0 to 0.3 eV": 0.34, "0 to 1.5 eV": 0.1}, "shares_at_the_fermi_level_percent": {"S 3p": 58, "Cr 3d": 21, "Cu 3d": 17, "the rest": 4}, "states_at_the_fermi_level_per_eV_per_atom_of_its_element": {"Cu 3d": 0.33, "Cr 3d": 0.21, "S 3p": 0.29}}, "ground_state": {"method": "r²SCAN", "program": "our DFT code", "energy_above_hull_meV_per_atom": 0, "magnetic_order": "ferromagnetic"}, "notes_on_the_results": {"notes": ["Within 1.5 eV of the Fermi level the density of states, per eV and atom and averaged over about 0.1 eV, is highest (1.52) at −1.05 eV. Unaveraged, it is under 0.002, as in a gap or a very light band, from about +0.52 to +1.12 eV."]}, "run_times": {"this_property": ["Our DFT code, r²SCAN single point with density of states (14 atoms, 6×6×6 k-mesh, 12×12×12 k-mesh for the density of states, spin-polarised): 16 s on 16 vCPUs (AMD EPYC)."]}}